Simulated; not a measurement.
{"formula": "CaZrAs2", "space_group": "R3m", "property": "orbital make-up of the electronic states", "method": {"name": "r²SCAN, with Löwdin's projections of the states", "program": "our DFT code", "known_error": "In our tests on 61 crystals, our DFT code and VASP agreed within 0.05 eV on a centre and 1 point on a share nine times in ten, but another choice of orbitals often changes a share by 10 to 60% of itself, and typically moves a centre by 0.1 eV, or by 0.3 for an early metal's d and 0.7 for a metal's p."}, "notes": ["Our DFT code projects the states on free atoms' orbitals, made orthogonal by Löwdin's method, and our own script averages over energy, so counts and shares are approximate.", "A shell's centre is the mean energy of the middle 80% of its filled states, over all its element's atoms, and its marks are the means around their 10% and 90% points. Its count includes its share of the bonds, so a formally empty shell has one too.", "Energies are from the Fermi level, and states are counted down to −17 eV. A shell may have gaps between its marks, so its centre is a mean and needn't be a level. Weight in a distant band can pull a mark far out, and the centre too.", "Densities of states are of both spins, and are converged to about 5%, except beside narrow peaks and in dips. Those at the Fermi level are averaged over about 0.1 eV, so beside a steep edge they take in its tail.", "The rest of the states lies in shells that aren't named, such as most elements' outer s, or in no orbital, as between the atoms. Most metals' empty p shells aren't projected on, so their neighbours' counts and shares take in part of that weight.", "The empty d shell of Ca is projected on for the shares, and not for the counts.", "The d shell of Ca is wide enough to take in part of the neighbours' states, so its weight at the Fermi level can be too high."], "values": {"filled_shells": {"Zr 4d": {"electrons_per_atom": 2.8, "centre_eV": null, "lower_mark_eV": null, "upper_mark_eV": -1.3}, "As 4s": {"electrons_per_atom": 1.7, "centre_eV": -10.6, "lower_mark_eV": -11.2, "upper_mark_eV": -9.1}, "As 4p": {"electrons_per_atom": 4.2, "centre_eV": -2.54, "lower_mark_eV": -4.0, "upper_mark_eV": -1.1}}, "states_at_the_fermi_level_per_eV_per_atom": 0.17, "mean_states_per_eV_per_atom_in_ranges_from_the_fermi_level": {"−1.5 to 0 eV": 0.38, "−0.3 to 0 eV": 0.15, "0 to 0.3 eV": 0.16, "0 to 1.5 eV": 0.4}, "shares_at_the_fermi_level_percent": {"As 4p": 46, "Zr 4d": 35, "Ca 3d": 15, "the rest": 4}, "states_at_the_fermi_level_per_eV_per_atom_of_its_element": {"Ca 3d": 0.1, "Zr 4d": 0.24, "As 4s": 0.001, "As 4p": 0.15}}, "structure": {"cell": {"a": 3.943, "c": 20.961}, "sites": [["Ca", "3a", 0, 0, 0], ["Zr", "3a", 0, 0, 0.1711], ["As", "3a", 0, 0, 0.5771], ["As", "3a", 0, 0, 0.7621]], "relaxed_in": "r²SCAN", "starting_structure": "a calculated one from the Alexandria database"}, "ground_state": {"method": "r²SCAN", "program": "our DFT code", "energy_above_hull_meV_per_atom": 87, "magnetic_order": "none"}, "notes_on_the_results": {"notes": ["Part of Zr 4d lies far down, among the s bands, which pull its lower mark down to −7.8 eV, and can pull its centre too, which comes out at −2.87 eV, so neither is given as a value.", "Within 1.5 eV of the Fermi level the density of states, per eV and atom and averaged over about 0.1 eV, is highest (0.75) at the lower end of that range. Within 1.5 eV of the Fermi level it is lowest (0.15) at −0.20 eV.", "The remaining notes are on the crystal's structure and ground state.", "The crystal lies 87 meV per atom above another structure of this formula, one from Alexandria in space group R-3m."]}, "run_times": {"this_property": ["Our DFT code, r²SCAN single point with density of states, 2 runs (4 atoms, 11×11×11 k-mesh, 19×19×19 k-mesh for the density of states): 29 to 31 s each on 16 vCPUs (Intel Xeon).", "Of these, the runs added for the analysis of the shells (methods run: r²SCAN) used 8.3 vCPU-minutes.", "Of these, the runs added for the analysis of the Fermi level (methods run: r²SCAN) used 7.7 vCPU-minutes.", "A calculation may also rest on runs that weren't added for it."]}}